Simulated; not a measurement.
{"material": "amorphous Nb₆₇Ti₂₀Pb₁₃ oxide", "family": "optical oxide films and glasses", "design": {"base": "Nb", "second": "Pb", "second_percent": 13, "third": "Ti", "third_percent": 20, "fourth": null, "fourth_percent": 0}, "nominal_atomic_percent": {"Nb": 20.9, "O": 68.8, "Pb": 4.06, "Ti": 6.24}, "method": "One cell of this glass, which learned potentials quenched from the melt and DFT then relaxed. One cell's values scatter about the glass's. Springs kept the hot anions from pairing. So fast a quench leaves more disorder than a real glass has, and the composition may really crystallise or unmix. VASP then calculated the cells in r²SCAN+rVV10 at one k-point, without spin. A learned potential proposes how the ions follow a strain or a field, and directions in which it slides are pinned. That can leave one cell's modulus a fifth too high. The moduli are Voigt's averages, an upper bound. Neighbours are counted within 1.32 times the cation's usual distance to its three nearest anions, and their means are over the cations. The mean bond length averages each kind of bond's median. The formation energy is from the elements' crystals and molecules, with no correction. The electrons' responses are plain r²SCAN's. The spectrum is of independent electrons on a finer mesh, with the empty bands raised by HSE06's shift. Tauc's line is fitted where α is 30,000 to 200,000 per cm, and no gap is given where it ends well below the cells' lowest transitions. The index is at 633 nm, from ε∞ in a finite field, with that spectrum's dispersion.", "check_against_measurements": {"summary": "Against measurements on dense films and bulk glasses of oxides and oxynitrides, this method's mean error, and its root-mean-square error in a change, were: density 1% low and 5% (45 cases); Young's modulus 18% low and 21% (29 cases); index 1% high and 3% (34 cases); dielectric constant κ 3% low and 37% (76 cases); Tauc gap 13% low and 23% (31 cases, and 1 with no value). Over amorphous materials of all sorts, they were 1% high and 2% for 50 bond lengths, and 1% high and 13% for 53 coordination numbers. No formation energy or thermal conductivity was compared.", "properties": {"density": {"bar": "met", "least_change_taken_as_resolved": "12%"}, "Young's modulus": {"bar": "missed, with an error in a change of 21% (23% among films), against a bar of 11% and 64% for predicting no change", "least_change_taken_as_resolved": "26%"}, "refractive index": {"bar": "missed, with an error in a change of 4.1% among films, against a bar of 3.5% and 19% for predicting no change", "least_change_taken_as_resolved": "7%"}, "dielectric constant κ": {"bar": "missed, with an error in a change of 37% (45% among films), against a bar of 15% and 90% for predicting no change", "least_change_taken_as_resolved": "57%"}, "Tauc gap": {"bar": "missed, with an error in a change of 23%, against a bar of 9% and 39% for predicting no change", "least_change_taken_as_resolved": "26%"}, "mean bond length": {"bar": "missed, with an error in a change of 2.7% among films, against a bar of 2% and 22% for predicting no change", "least_change_taken_as_resolved": "4%"}, "mean coordination number": {"bar": "missed, with an error in a change of 13% (15% among films), against a bar of 10% and 69% for predicting no change", "least_change_taken_as_resolved": "17%"}}}, "atoms_in_the_cell": {"Nb": 20, "O": 66, "Pb": 4, "Ti": 6}, "density_g_per_cm3": 4.478, "youngs_modulus_gpa": 54.116, "mean_coordination": 5.433, "mean_bond_length_angstrom": 2.006, "formation_energy_ev_per_atom": -2.813, "static_dielectric_constant": 22.515, "refractive_index": 2.118, "tauc_gap_ev": 4.141, "bulk_modulus_gpa": 32.88, "shear_modulus_gpa": 22.076, "electronic_dielectric_constant": 4.248, "hse06_gap_between_levels_at_gamma_ev": 4.086, "failures": [], "structure_from_the_learned_potential": {"cubic_cell_side_angstrom": 11.479, "positions_angstrom": {"Nb": [[1.566, 6.096, 9.484], [6.611, 10.287, 7.505], [9.174, 5.144, 8.11], [9.96, 4.022, 11.026], [6.886, 8.856, 1.66], [6.403, 7.135, 5.223], [9.124, 10.661, 3.541], [1.726, 8.754, 3.179], [6.652, 3.584, 5.266], [8.468, 10.144, 10.028], [5.042, 10.097, 4.178], [0.626, 10.136, 8.713], [0.917, 7.715, 6.119], [10.069, 1.156, 0.692], [0.161, 11.264, 5.275], [0.877, 4.266, 6.958], [0.658, 6.304, 1.394], [4.424, 6.942, 2.214], [2.537, 4.933, 4.31], [1.197, 0.655, 2.246]], "O": [[0.273, 0.339, 9.357], [0.806, 3.798, 5.084], [2.389, 8.694, 7.036], [0.913, 11.187, 6.969], [9.217, 0.322, 10.631], [10.619, 7.422, 5.516], [1.048, 9.416, 4.857], [7.959, 0.262, 4.498], [1.784, 6.939, 4.672], [3.348, 3.298, 3.827], [1.769, 5.901, 11.349], [1.267, 5.113, 2.782], [5.111, 8.375, 1.108], [4.913, 9.661, 8.075], [6.225, 2.834, 3.694], [0.958, 6.273, 7.366], [10.425, 1.304, 5.202], [2.381, 9.984, 9.393], [3.634, 8.9, 3.782], [5.968, 7.776, 3.421], [10.418, 9.608, 9.689], [2.721, 4.691, 6.191], [10.826, 4.92, 0.961], [9.597, 3.417, 9.033], [8.944, 2.933, 0.618], [3.275, 6.99, 9.067], [11.052, 2.467, 10.741], [8.394, 9.072, 2.95], [4.372, 0.196, 4.683], [4.077, 5.947, 3.912], [0.437, 2.574, 7.678], [8.543, 8.128, 10.224], [8.311, 9.508, 7.872], [5.239, 3.232, 6.333], [9.791, 10.217, 5.501], [1.951, 4.442, 8.718], [6.913, 0.453, 6.835], [6.051, 6.693, 9.828], [9.525, 7.05, 8.086], [8.032, 7.7, 5.804], [2.561, 7.323, 1.923], [6.024, 10.421, 2.659], [7.611, 9.87, 0.276], [8.283, 2.732, 5.817], [9.538, 0.902, 7.766], [0.117, 0.102, 0.683], [10.444, 4.685, 6.791], [1.909, 10.252, 2.174], [2.614, 1.527, 1.679], [5.273, 6.895, 6.621], [8.549, 5.293, 10.263], [10.847, 7.358, 0.208], [11.241, 9.003, 7.302], [1.461, 0.734, 4.26], [6.882, 5.392, 4.691], [11.002, 10.808, 3.317], [11.062, 5.637, 9.681], [0.769, 7.958, 9.449], [7.43, 7.127, 1.091], [7.542, 4.932, 7.412], [6.888, 10.868, 9.368], [11.21, 2.0, 2.254], [6.085, 9.441, 5.651], [0.222, 7.775, 2.559], [8.973, 0.312, 1.95], [4.785, 5.443, 1.345]], "Pb": [[10.422, 3.358, 3.902], [4.662, 2.96, 1.986], [5.013, 5.361, 8.28], [3.359, 1.915, 5.743]], "Ti": [[7.469, 6.719, 10.774], [3.397, 8.763, 8.477], [10.712, 1.795, 8.813], [9.558, 8.421, 6.624], [8.703, 1.01, 6.097], [10.481, 7.582, 9.987]]}}, "structure_relaxed_by_dft": {"cubic_cell_side_angstrom": 11.433, "positions_angstrom": {"Nb": [[1.573, 6.018, 9.489], [6.575, 10.21, 7.476], [9.125, 5.112, 8.064], [9.931, 4.014, 10.967], [6.869, 8.831, 1.629], [6.346, 7.114, 5.173], [9.081, 10.602, 3.502], [1.699, 8.737, 3.185], [6.627, 3.573, 5.157], [8.467, 10.135, 9.967], [5.038, 10.083, 4.128], [0.696, 10.068, 8.695], [0.932, 7.707, 6.156], [10.007, 1.179, 0.705], [0.138, 11.212, 5.278], [0.872, 4.22, 6.946], [0.627, 6.284, 1.423], [4.392, 6.94, 2.168], [2.549, 4.959, 4.305], [1.184, 0.657, 2.226]], "O": [[0.325, 0.318, 9.338], [0.85, 3.724, 5.083], [2.303, 8.753, 7.192], [0.905, 11.162, 6.96], [9.214, 0.382, 10.534], [10.609, 7.369, 5.499], [1.083, 9.396, 4.889], [7.909, 0.204, 4.518], [1.827, 6.959, 4.696], [3.363, 3.334, 3.786], [1.764, 5.833, 11.35], [1.208, 5.107, 2.847], [5.085, 8.368, 1.056], [4.913, 9.536, 8.108], [6.234, 2.802, 3.592], [0.976, 6.232, 7.356], [10.336, 1.275, 5.158], [2.407, 9.941, 9.523], [3.629, 8.892, 3.736], [5.942, 7.782, 3.368], [10.421, 9.572, 9.659], [2.719, 4.703, 6.181], [10.776, 4.884, 0.989], [9.544, 3.38, 8.998], [8.892, 2.936, 0.607], [3.276, 6.91, 9.076], [11.034, 2.469, 10.711], [8.371, 8.999, 2.932], [4.369, 0.232, 4.621], [4.098, 5.968, 3.883], [0.399, 2.532, 7.659], [8.529, 8.106, 10.164], [8.297, 9.487, 7.833], [5.209, 3.247, 6.221], [9.779, 10.116, 5.464], [1.962, 4.38, 8.695], [6.843, 0.439, 6.819], [6.03, 6.716, 9.698], [9.506, 7.009, 8.06], [7.972, 7.669, 5.81], [2.512, 7.311, 1.924], [6.036, 10.403, 2.61], [7.652, 9.851, 0.27], [8.234, 2.738, 5.796], [9.494, 0.841, 7.731], [0.086, 0.092, 0.684], [10.407, 4.649, 6.746], [1.908, 10.229, 2.159], [2.574, 1.57, 1.651], [5.191, 6.841, 6.537], [8.513, 5.28, 10.187], [10.817, 7.317, 0.212], [11.178, 8.959, 7.302], [1.433, 0.735, 4.241], [6.876, 5.392, 4.63], [10.961, 10.726, 3.296], [11.016, 5.584, 9.651], [0.797, 7.897, 9.426], [7.387, 7.094, 1.046], [7.495, 4.934, 7.353], [6.856, 10.816, 9.336], [11.133, 2.0, 2.245], [6.035, 9.398, 5.626], [0.181, 7.756, 2.595], [8.895, 0.301, 1.932], [4.724, 5.428, 1.304]], "Pb": [[10.388, 3.401, 3.898], [4.625, 2.944, 1.905], [4.995, 5.288, 8.181], [3.285, 1.914, 5.681]], "Ti": [[7.428, 6.706, 10.679], [3.389, 8.711, 8.596], [10.655, 1.733, 8.811], [9.518, 8.385, 6.564], [8.624, 1.015, 6.087], [10.445, 7.555, 9.933]]}}, "run_times": ["melt and quench on the learned potential PET-MAD-S 1.6, 6 runs (96 to 103 atoms): 8,504 to 9,189 s each on 4 vCPUs (AMD EPYC).", "r²SCAN+rVV10 relaxation in VASP, 6 runs (96 to 103 atoms): 462 to 1,711 s each on 16 vCPUs (AMD EPYC, Intel Xeon).", "r²SCAN response to a field in VASP, 4 runs (96 to 103 atoms): 1,739 to 5,311 s each on 16 vCPUs (AMD EPYC, Intel Xeon).", "r²SCAN response to a field in VASP (again, by damped steps, as the Born charges had missed their sum rule), 4 runs (96 to 103 atoms): 4,152 to 8,467 s each on 16 vCPUs (AMD EPYC).", "r²SCAN+rVV10 force constants in VASP, 4 runs (96 to 103 atoms): 740 to 1,270 s each on 16 vCPUs (AMD EPYC, Intel Xeon).", "r²SCAN+rVV10 elastic constants in VASP, 5 runs (96 to 103 atoms): 1,088 to 2,005 s each on 16 vCPUs (AMD EPYC, Intel Xeon).", "HSE06 levels in VASP, 4 runs (96 to 103 atoms): 220 to 487 s each on 16 vCPUs (AMD EPYC, Intel Xeon).", "r²SCAN optical spectrum in VASP, 4 runs (96 to 103 atoms): 785 to 1,109 s each on 16 vCPUs (AMD EPYC, Intel Xeon).", "r²SCAN+rVV10 elastic constants in VASP, with no result: 1,892 s on 16 vCPUs (AMD EPYC)."]}